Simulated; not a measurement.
{"formula": "KAmHfZrO6", "space_group": "Cm", "property": "electric field gradients and quadrupole couplings", "method": {"name": "r²SCAN", "program": "dft", "known_error": "In our tests on 74 crystals, none a known magnet or with a U, 83 quadrupole couplings lay typically 10% from the measured ones, but small ones can be far off, and in four salts with nearly degenerate d orbitals Fe's Mössbauer splittings were mostly 1.6 to 3 times too large."}, "notes": ["The gradients are for atoms at rest. Vzz is the tensor's principal value of largest size. A coupling is the size of eQVzz/h, for the isotope's tabulated quadrupole moment Q (Stone, IAEA, INDC(NDS)-0833, 2021). A site's number counts its element's sites in the structure's order.", "Spin–orbit coupling is left out, which can move the gradients at and beside Am and Hf. In our tests it moved some heavy elements' by next to nothing, and Bi's in Bi₂Se₃ by over half.", "The gradients are those of the magnetic state, whose order, uneven filling of the orbitals or slight distortion can give a site a gradient or an asymmetry that the structure's symmetry forbids. Where it makes a site's atoms differ, the largest is given. An NQR line leaves out the hyperfine field of that order, which would split it.", "The remaining notes are on the crystal's structure and ground state.", "Nearly all the compounds of Am from which the hull is built are copies of like elements' compounds, so a missing competing phase is likelier than usual.", "A partly filled 5f shell has several states in r²SCAN, and a calculation can end in one that is up to 0.1 eV per atom above the lowest, with another gap and another ranking of the magnetic orders. An order of the 5f electrons can distort a crystal far more here than it really does: in our tests it strained a cubic one by 3.5%. In our tests against measurement, r²SCAN bound trivalent americium too weakly, by about 0.8 eV for each Am atom, and tetravalent by 0.4. So it can make americium divalent where it really isn't.", "The ground state's moments on americium are the spins alone, without the orbital moments that spin–orbit coupling brings. In trivalent americium, the usual kind, the orbital moment cancels the spin, so americium may really have no moment.", "r²SCAN puts the filled 5f levels of americium too high and the empty ones too low, so the real gap may be much wider than r²SCAN's, as it was by 1.5 to 2 eV in our tests of three dioxides.", "The ground state's two gaps alone don't show whether spin–orbit coupling has inverted the bands.", "With spin–orbit coupling a gap in r²SCAN is usually too narrow, unless the bands are inverted, so it needn't be nearer the real one than the gap without.", "r²SCAN can choose the wrong magnetic order, or give one to a crystal that really has none."], "caution": "Some of these results are doubtful; see the notes after them.", "structure": {"cell": {"a": 10.13, "b": 5.814, "c": 5.851, "beta": 125.19}, "sites": [["K", "2a", 0, 0, 0], ["Am", "2a", 0.4491, 0, 0.4261], ["Hf", "2a", 0.7539, 0, 0.2586], ["Zr", "2a", 0.2516, 0, 0.7474], ["O", "2a", 0.0128, 0, 0.4764], ["O", "2a", 0.5162, 0, 0.1061], ["O", "4b", 0.2519, 0.2422, 0.0164], ["O", "4b", 0.3046, 0.2338, 0.5406]], "relaxed_in": "r²SCAN", "starting_structure": "a guess, made by putting other elements into another crystal's structure, with its cell estimated from like compounds, by learned potentials and a fit to DFT's volumes"}, "values": {"sites": {"K": {"Vzz_1e21_V_per_m2": -1.15, "asymmetry": 0.87, "Vzz_axis": "along c (towards a neighbouring O)", "isotope": "39K", "quadrupole_coupling_size_MHz": 1.68, "highest_NQR_line_MHz": 0.942}, "Am": {"Vzz_1e21_V_per_m2": null}, "Hf": {"Vzz_1e21_V_per_m2": 10.7, "asymmetry": 0.48, "isotope": "177Hf", "quadrupole_coupling_size_MHz": 869, "highest_NQR_line_MHz": 182}, "Zr": {"Vzz_1e21_V_per_m2": -5.48, "asymmetry": 0.68, "isotope": "91Zr", "quadrupole_coupling_size_MHz": 23.3, "highest_NQR_line_MHz": 6.51}, "O1": {"Vzz_1e21_V_per_m2": 3.29, "asymmetry": 0.42, "isotope": "17O", "quadrupole_coupling_size_MHz": 2.03, "highest_NQR_line_MHz": 0.591}, "O2": {"Vzz_1e21_V_per_m2": 0.5, "asymmetry": 0.47, "isotope": "17O", "quadrupole_coupling_size_MHz": 0.309, "highest_NQR_line_MHz": 0.089}, "O3": {"Vzz_1e21_V_per_m2": 3.32, "asymmetry": 0.46, "isotope": "17O", "quadrupole_coupling_size_MHz": 2.06, "highest_NQR_line_MHz": 0.594}, "O4": {"Vzz_1e21_V_per_m2": 2.21, "asymmetry": 0.75, "isotope": "17O", "quadrupole_coupling_size_MHz": 1.37, "highest_NQR_line_MHz": 0.378}}}, "ground_state": {"method": "r²SCAN", "program": "dft", "energy_above_hull_meV_per_atom": 67, "magnetic_order": "ferromagnetic"}, "notes_on_the_results": {"notes": ["In 10²¹ V/m², Vzz comes out as −54.1 (asymmetry 0.53) at Am. That isn't given as a value, since the f shell may be partly filled, and this calculation can't be relied on for which of its orbitals are filled.", "Where the asymmetry is near 1, Vzz's sign and axis say little.", "The remaining notes are on the crystal's structure and ground state.", "The crystal's relaxation began in space group F-43m with 10 atoms in the primitive cell, and didn't keep that symmetry."]}, "run_times": {"this_property": ["r²SCAN single point with electric field gradients (10 atoms, 8×8×8 k-mesh, spin-polarised): 49 s on 16 vCPUs (Intel Xeon)."]}}